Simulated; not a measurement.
{"formula": "SrLa3O4Se3", "space_group": "Amm2", "property": "lattice thermal conductivity", "of": {"temperature_K": 300}, "method": {"name": "harmonic phonons by finite displacements in r²SCAN", "program": "Our DFT code for the forces and phonopy 4.13 for the interpolation, with our own scripts for the force constants and sums", "known_error": "In our tests of r²SCAN, 11 of 136 crystals with a measured structure had an imaginary mode, and in 7 crystals whose lowest mode was at 20i to 73i cm⁻¹, VASP's lay within 9 cm⁻¹ of it."}, "notes": ["The electrons are smeared by 0.15 eV, which weakens any anomaly that comes from the Fermi surface.", "In a metal an imaginary mode can depend on the functional: in our test on a compound without moments, one of about 70i cm⁻¹ in r²SCAN was a real 75 in PBEsol.", "The k-points can move a metal's low modes far: in our tests a denser mesh raised one by half in one metal, and made a large imaginary one real in another.", "Wavevectors q are in the reciprocal axes of the conventional cell."], "caution": "Some of these results are doubtful; see the notes after them.", "structure": {"cell": {"a": 8.19, "b": 4.213, "c": 13.794}, "sites": [["Sr", "2a", 0, 0, 0], ["La", "2b", 0.5, 0, 0.0099], ["La", "4c", 0.2407, 0, 0.673], ["O", "2a", 0, 0, 0.5911], ["O", "2b", 0.5, 0, 0.5967], ["O", "4c", 0.2567, 0, 0.0932], ["Se", "2a", 0, 0, 0.316], ["Se", "4c", 0.3228, 0, 0.3537]], "relaxed_in": "r²SCAN", "starting_structure": "a calculated one, made by putting other elements into a structure from the Materials Project or the Crystallography Open Database and relaxing it with the learned potential PET-OMat"}, "values": {"conductivity_W_per_m_K": null}, "ground_state": {"method": "r²SCAN", "program": "our DFT code", "energy_above_hull_meV_per_atom": 46, "magnetic_order": "none"}, "notes_on_the_results": {"notes": ["No conductivity was calculated, since the Boltzmann equation needs every phonon to be real.", "The imaginary modes weren't calculated again with more k-points, although too few can make one where the bands are steep.", "There are imaginary modes at 3 of the 6 wavevectors that were calculated. The lowest calculated mode is 152i cm⁻¹ at q = (1/2, 1/2, 1/2). It has 100% of its kinetic energy on Se, and moves the atoms mostly along a. Se moves furthest. So the crystal, as calculated, would distort at 0 K, unless zero-point motion prevents it. Heat can make such a structure stable, which harmonic phonons can't show."]}, "run_times": {"this_property": ["Our DFT code, r²SCAN single point, 94 runs: from 13 s (11 atoms, 256 k-points) to 56 s (22 atoms, 128 k-points) on 16 vCPUs (AMD EPYC), summing to 55 min.", "phonopy, phonon spectrum and thermal properties from given force constants (11 atoms): 2 s on 4 vCPUs (AMD EPYC).", "phonopy, phonon density of states from given force constants (11 atoms): 2 s on 4 vCPUs (AMD EPYC).", "Together these used 15 vCPU-hours."]}}